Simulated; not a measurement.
{"formula": "CoMoF6", "space_group": "R-3", "property": "band gap", "method": {"name": "HSE06, without phonons or spin–orbit coupling", "program": "dft", "known_error": "In our tests on 44 magnetic insulators of 3d metals, HSE06 missed the measured gap, mostly an edge of absorption, by 0.7 eV on average, and was usually too wide."}, "notes": ["An atomic sphere holds only a third to three quarters of a 4d or 5d ion's spin.", "The remaining notes are on the crystal's structure and ground state.", "The gap in r²SCAN+U may be too narrow, but a U on Mo or W can also open a gap in a crystal that is really a metal.", "r²SCAN+U can choose the wrong magnetic order, or give one to a crystal that really has none."], "caution": "The crystal's structure or ground state is in some doubt; see the notes after the results.", "structure": {"cell": {"a": 5.131, "c": 14.027}, "sites": [["Co", "3a", 0, 0, 0], ["Mo", "3b", 0, 0, 0.5], ["F", "18f", 0.0103, 0.3758, 0.2501]], "relaxed_in": "r²SCAN+U (U = 2.3 eV on Co and 2.7 eV on Mo)", "starting_structure": "a guess, made by putting other elements into another crystal's structure, and relaxing or resizing it with learned potentials"}, "values": {"band_gap_eV": 2.07, "gap_type": "direct", "valence_top_at": "Γ", "conduction_bottom_at": "Γ", "least_direct_gap_eV": 2.07, "sizes_of_the_largest_moments_within_atomic_spheres_μB": {"Co": 2.66, "Mo": 1.11}}, "ground_state": {"method": "r²SCAN+U", "program": "dft", "energy_above_hull_meV_per_atom": 0, "band_gap_eV": 1.55, "magnetic_order": "ferrimagnetic", "kind_of_order_is_decided_in_this_method": false}, "notes_on_the_results": {"notes": ["Both edges belong to the minority spin.", "The remaining notes are on the crystal's structure and ground state.", "The magnetic order is undecided, since a last start reached a state below the one that is given, and no other orders were tried there.", "Relaxed from bonds that are long and short in turn from ion to ion, which the starting structure's symmetry forbids, the crystal reaches a state with opposed spins that lies 6.7 meV per Co or Mo atom below the state that is given, with a gap of about 1.7 eV. That shifts atoms by up to 0.05 Å, and the gain includes any tilts or other moves that come with it. So it would distort, and the values are the undistorted crystal's."]}, "run_times": {"this_property": ["HSE06 single point (8 atoms, 4×4×4 k-mesh, spin-polarised): 14 s on 16 vCPUs (AMD EPYC)."]}}